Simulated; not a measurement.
{"formula": "Zr", "space_group": "P6/mmm", "property": "vacancy", "of": {"defect": "Zr vacancy", "site": ["Zr", "2d", "1/3", "2/3", 0.5], "charge": 0}, "method": {"name": "r²SCAN supercell, relaxed in a fixed cell", "program": "dft", "known_error": "In 25 pure metals the vacancy's energy was 0.3 eV from the measured one on average and up to 1.1 eV off; no alloy or metallic compound was checked, and of magnetic compounds only two oxides, whose O vacancies were 0.3 and 0.9 eV too high."}, "notes": ["It is in a supercell of 48 atoms that repeats every 10.1 Å.", "An element's sites are numbered in the order in which the structure lists them."], "structure": {"cell": {"a": 5.039, "c": 3.157}, "sites": [["Zr", "1a", 0, 0, 0], ["Zr", "2d", "1/3", "2/3", 0.5]], "relaxed_in": "r²SCAN", "starting_structure": "a calculated one from the Materials Cloud three-dimensional crystals database, as copied in the data set Massive Atomic Diversity"}, "values": {"formation_energy_with_its_atom_put_in_its_element_eV": 1.87, "the_same_with_no_atom_moved_eV": 2.35, "element_as": "ω-Zr (space group P6/mmm, lower in r²SCAN than its usual form)", "change_of_net_moment_muB": 0.0}, "measured": ["Measured on Zr (β (bcc), Im-3m): vacancy formation energy 1.75 eV."], "ground_state": {"method": "r²SCAN", "program": "dft", "energy_above_hull_meV_per_atom": 0, "magnetic_order": "none"}, "notes_on_the_results": {"notes": ["Of the sites that DFT relaxed, the cheapest is Zr2.", "Relaxing moves the nearest atoms: 11 Zr by between 0.64 Å inwards and 0.08 Å outwards.", "The final run's finer k-points raised the vacancy's energy by 0.12 eV, which is included. A learned potential (PET-OMat) gave DFT its first guess. It also pushed the atoms around this vacancy to look for other minima, and the lowest that it reached in that way led DFT to a higher form. From the undistorted crystal, DFT reached the same energy. Also relaxed: Zr2 from a pushed guess, 0.27 eV higher (its largest move is Zr's 1.44 Å and its shortest new contact is Zr–Zr at 3.25 Å). That comparison is only on the relaxation's coarser k-points. A further site was relaxed only with that potential, which puts Zr1 higher, though it can misrank them."]}, "run_times": {"this_property": ["The learned potential PET-OMat, relaxations of a supercell with a vacancy (47 atoms, 2 defect positions): 28 s on 16 vCPUs (Intel Xeon).", "r²SCAN relaxation in a fixed cell, 4 runs (3×3×3 k-mesh): from 48 s (47 atoms, 5 steps) to 79 s (47 atoms, 10 steps) on 16 vCPUs (AMD EPYC), summing to 4.3 min.", "r²SCAN single point, 8 runs (47 atoms): from 24 s (3×3×3 k-mesh) to 2.1 min (3×3×3 k-mesh, spin-polarised) on 16 vCPUs (AMD EPYC), summing to 11 min.", "r²SCAN single point, 2 runs (3 atoms): 5 s (432 k-points) and 9 s (2,880 k-points) on 4 vCPUs (AMD EPYC).", "Together these used 4.2 vCPU-hours.", "Its runs, timed or not, include those on the perfect crystal, but not any shared ones behind its element's energy."]}}